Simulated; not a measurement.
{"formula": "Cs9Tl4O3", "space_group": "I23", "property": "magnetic moments under pressure", "method": {"name": "r²SCAN, from cells of slightly less and more volume with the shape and atoms relaxed, at 0 K", "program": "dft", "known_error": "In our tests of r²SCAN on three strongly magnetic metals, the net moment's fall with pressure was within 12% of the measured one in two of them, but three times too small in YFe₂, and in 29 crystals whose d ln m/d ln V was 1 or more, another meta-GGA found no magnetic order in half, and typically differed by a factor of two in the rest."}, "notes": ["The remaining notes are on the crystal's structure and ground state.", "The ground state's band edges weren't searched for again with spin–orbit coupling, so its gap with that may be too wide. The ground state's two gaps alone don't show whether spin–orbit coupling has inverted the bands.", "r²SCAN can give a metal moments that are too large, or that the real one lacks, and can choose the wrong order."], "caution": "Some of these results are doubtful; see the notes after them.", "structure": {"cell": {"a": 13.523}, "sites": [["Cs", "12d", 0.365, 0, 0], ["Cs", "24f", 0.0465, 0.2849, 0.3302], ["Tl", "8c", 0.0876, 0.0876, 0.0876], ["Tl", "8c", 0.3644, 0.3644, 0.3644], ["O", "12e", 0.1683, 0.5, 0]], "relaxed_in": "r²SCAN", "starting_structure": "a measured one from the Crystallography Open Database"}, "values": {"log_moment_slope_with_log_volume": null, "hydrostatic_bulk_modulus_GPa": 11.3}, "ground_state": {"method": "r²SCAN", "program": "dft", "energy_above_hull_meV_per_atom": 12, "magnetic_order": "ferromagnetic", "kind_of_order_is_decided_in_this_method": false}, "notes_on_the_results": {"notes": ["With 2% less and more volume (steps of 0.02 in ln V), and the shape and atoms relaxed, in the same magnetic order, the pressure changes by +0.24 and −0.21 GPa, which is a bulk modulus of 11.3 GPa.", "Its elastic constants didn't settle whether the structure is mechanically stable, and these results are for it with its symmetry kept.", "Spin–orbit coupling may invert the bands, and these values, which leave it out, could then be far off.", "The remaining notes are on the crystal's structure and ground state.", "The ground state's Fermi level lies about 0.5 eV below a gap of about 0.3 eV, with 4 holes between them for every 32 atoms.", "The moments vanish in a run with spin–orbit coupling, so the magnetic order that is given may exist only without it.", "The run with spin–orbit coupling was repeated from larger moments, which found no state that keeps the moments. No other order of spins was started. The first runs, with the coupling and without it, were on the DFT code, and the repeats on 0.2.0."]}, "run_times": {"this_property": ["r²SCAN relaxation in a fixed cell, 3 runs (32 atoms, 5×5×5 k-mesh, spin-polarised): from 72 s (1 step) to 2.6 min (4 steps) on 16 vCPUs (AMD EPYC), summing to 6.2 min."]}}